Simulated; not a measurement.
{"formula": "MnRhIrPt", "space_group": "Pmmm", "property": "magnetocrystalline anisotropy and orbital moments", "method": {"name": "r²SCAN with spin–orbit coupling, in the projected form, by second variation, summed by tetrahedra", "program": "dft", "known_error": "On 20 ferromagnetic metals in our tests, given their measured structures and orders, it had the measured easy direction for 16 and the anisotropy constant within a factor of two for 10, but another order can reverse its sign. r²SCAN has no unique form for spins that can tilt. On 60 random magnets with small cells, in the DFT code but with smearing, older PAW data and coarser k-meshes, the spin–orbit part in its multicollinear form, which we trust less, differed from the projected form's by a median of 21%, and had the other sign for 6. In the projected form, second variation came within 10% of self-consistent runs for 56 of the 58 of those that had both."}, "notes": ["The anisotropy is for 0 K, and includes the dipolar energy. We haven't tested the orbital moments against measurements.", "The remaining notes are on the crystal's structure and ground state.", "r²SCAN can give a metal moments that are too large, or that the real one lacks, and can choose the wrong order."], "caution": "Some of these results are doubtful; see the notes after them.", "values": {"anisotropy_constant_MJ_per_m3": 0.28, "anisotropy_energy_meV_per_magnetic_atom": 0.099, "easy_axis": "b", "hard_axis": "c", "direction_is_clear_of_the_k_point_error": true, "orbital_moments_μB": {"spins along b": {"Mn": 0.039, "Ir": -0.03}, "spins along a": {"Mn": 0.038, "Ir": -0.033}}}, "structure": {"cell": {"a": 3.826, "b": 3.826, "c": 3.873}, "sites": [["Mn", "1a", 0, 0, 0], ["Rh", "1d", 0.5, 0, 0.5], ["Ir", "1f", 0.5, 0.5, 0], ["Pt", "1g", 0, 0.5, 0.5]], "relaxed_in": "r²SCAN", "starting_structure": "a calculated one from the Alexandria database"}, "ground_state": {"method": "r²SCAN", "program": "dft", "energy_above_hull_meV_per_atom": 78, "magnetic_order": "antiferromagnetic"}, "notes_on_the_results": {"notes": ["In the calculated order, spins are parallel out to 3.83 Å, and opposed in all of the Mn–Mn pairs at 3.87 Å and in none at 5.41 Å. The real crystal's pattern can be another.", "Spin–orbit coupling is added to the collinear state by second variation. In r²SCAN the spin moments within atomic spheres are Mn ±3.78, Ir ±0.04 μB.", "The easiest direction is b. Spins along a cost 0.099 meV per magnetic atom more, and along c, the hardest, 1.735. The barrier between the first two is K = 0.28 MJ/m³, to within about 0.11 from the k-points and how they are summed.", "In meV per magnetic atom, the energy along a less that along b is made of +0.132 from spin–orbit coupling in second variation with smearing, −0.032 from removing the smearing and +0.000 from the dipolar fields between the atoms (without a sample's shape). Half the change in each element's spin–orbit energy is Mn −0.120, Rh −0.028, Ir −0.265, Pt +0.682. That splits what two elements cause together equally between them, and would add up to the first part if second order were exact. Here the shares add up to +0.270, which is far from it, so they are at best a rough guide to which element causes the anisotropy.", "Orbital moments are means over a site's atoms, projected on orthogonalised (Löwdin) atomic orbitals, in second variation, and positive where parallel to the atom's spin.", "The elements' parts add up to far more than the first part, as second order isn't enough, so second variation may be far off a self-consistent result.", "The dipolar part is summed over the spin density of the run without spin–orbit coupling. It leaves out each atom's field on itself, taking an atom to be all the points that lie nearest to it.", "In its projected form, r²SCAN sees the spin density only along the direction that is being tested, so a tilt of the spins away from that direction has no exchange field.", "The finest k-mesh has 13,230 points. The directions' energies are summed on it by tetrahedra, which have no smearing but converge more slowly with the k-mesh. The density, the spin and orbital moments and the elements' shares have a Gaussian smearing of 0.1 eV. The PAW data and the cutoff, of 627 eV, are the defaults of the DFT code."]}, "run_times": {"this_property": ["r²SCAN single point (8 atoms, 490 k-points, spin-polarised): 22 s on 8 vCPUs (Intel Xeon).", "NumPy and SciPy, dipolar sum over the spin density: 2 s on 8 vCPUs (Intel Xeon).", "r²SCAN single point with force-theorem magnetic anisotropy, continued from the converged state, 2 runs (8 atoms, 490 k-points, spin-polarised): 3.8 min (3,920-point k-mesh for the non-self-consistent bands) and 7.8 min (13,230-point k-mesh for the non-self-consistent bands) on 8 vCPUs (Intel Xeon).", "Together these used 96 vCPU-minutes."]}}